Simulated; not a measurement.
{"series": "the reactions of one O vacancy (at O191, a vacancy of O) in a stack of SiO₂ on Si(001) (model 2), by the reagent", "what_changes": "the reagent", "about": "These values are gathered from the members' own records, and the series may have further members that aren't given here. A pair of members is compared in the methods that have both. The methods disagree on it if two put it in opposite orders, each by more than any stated margin, and it's otherwise too close to tell if one is within that margin. Signs are counted likewise. A percentage is null where the mean size is within the margin. Agreement between methods doesn't show that they're right.", "quantities": [{"quantity": "the barrier from the start, in eV", "methods_and_checks": [{"for": ["H that leaves"], "about": "Plane-wave PAW DFT, with waves that fade out about a cutoff of 510 eV and end at 561, the one k-point (¼, ¼, ¼) and 0.01 eV of Gaussian smearing. A learned potential proposed each route, and r²SCAN and HSE06 each relaxed its ends and its elastic band, unless a member's note says otherwise. The other hybrids are single points on HSE06's path, and the other functionals on r²SCAN's. Each member has its own lowest route, so the partner atoms can differ, as well as what the series changes. A route has a start and an end. Each is this route's own local minimum, with the reactants or the products side by side, and their lowest form can lie well under it. Against 10 measured activation energies of H₂'s reaction with dangling bonds and of the H's loss, with zero-point terms, HSE06 was 0.35 eV off on average (16% of their size). That missed our marks, but beat predicting no change between like cases. The others' mean misses were: HISS 0.36 eV (17%), r²SCAN 0.39 eV (18%). At the Si and Ge of a channel, its barriers counted from H₂ in the gas were on average 0.33 eV too low (21%), and its energies to free an H atom 0.48 eV too high (18%). Some of the measured barriers count from H₂ dissolved in the oxide, which could move that first error by 0.1 eV (6%) either way. Those are all in Si, SiGe, SiC or SiO₂, and no other material's, passivant's or step's energy was checked."}, {"for": ["H₂O"], "about": "Plane-wave PAW DFT, with waves that fade out about a cutoff of 510 eV and end at 561, the one k-point (¼, ¼, ¼) and 0.01 eV of Gaussian smearing. A learned potential proposed each route, and r²SCAN and HSE06 each relaxed its ends and its elastic band, unless a member's note says otherwise. The other hybrids are single points on HSE06's path, and the other functionals on r²SCAN's. Each member has its own lowest route, so the partner atoms can differ, as well as what the series changes. A route has a start and an end. Each is this route's own local minimum, with the reactants or the products side by side, and their lowest form can lie well under it. A site alone was relaxed once from the clean stack's structure, with no search for lower forms. Against 10 measured activation energies of H₂'s reaction with dangling bonds and of the H's loss, with zero-point terms, HSE06 was 0.35 eV off on average (16% of their size). That missed our marks, but beat predicting no change between like cases. The others' mean misses were: HISS 0.36 eV (17%), r²SCAN 0.39 eV (18%). At the Si and Ge of a channel, its barriers counted from H₂ in the gas were on average 0.33 eV too low (21%), and its energies to free an H atom 0.48 eV too high (18%). Some of the measured barriers count from H₂ dissolved in the oxide, which could move that first error by 0.1 eV (6%) either way. Those are all in Si, SiGe, SiC or SiO₂, and no other material's, passivant's or step's energy was checked."}], "members": [{"member": "H that leaves", "note": "The step is Si–H–Si → Si–Si + H on a nearby anion, in a cell of charge +1.", "HSE06": 2.0, "HISS": 2.19, "r²SCAN": 2.02}, {"member": "H₂O", "note": "The step is Si–Si + H₂O → Si–OH + H–Si. In r²SCAN another route's start, with the reactants placed otherwise, lies 0.15 eV under this one's, so the barrier from there is that much higher.", "HSE06": 1.24, "HISS": 1.31, "r²SCAN": 1.32, "r²SCAN+rVV10": 1.35, "RPBE": 1.29}], "agreement": {"margin": 0.05, "all methods": {"on_each_member's_sign": {"agree": 2, "disagree": 0}, "on_each_pair's_order": {"agree": 1, "disagree": 0}}, "HISS against HSE06": {"on_each_member's_sign": {"agree": 2, "disagree": 0}, "on_each_pair's_order": {"agree": 1, "disagree": 0}, "mean_difference": 0.13, "mean_absolute_difference_as_percent_of_the_mean_size": 8.0, "mean_absolute_difference_in_changes_between_members_as_percent_of_their_mean_size": 15.8}, "r²SCAN against HSE06": {"on_each_member's_sign": {"agree": 2, "disagree": 0}, "on_each_pair's_order": {"agree": 1, "disagree": 0}, "mean_difference": 0.05, "mean_absolute_difference_as_percent_of_the_mean_size": 3.1, "mean_absolute_difference_in_changes_between_members_as_percent_of_their_mean_size": 7.9}}}, {"quantity": "the reverse barrier, in eV", "methods_and_checks": [{"for": ["H that leaves"], "about": "Plane-wave PAW DFT, with waves that fade out about a cutoff of 510 eV and end at 561, the one k-point (¼, ¼, ¼) and 0.01 eV of Gaussian smearing. A learned potential proposed each route, and r²SCAN and HSE06 each relaxed its ends and its elastic band, unless a member's note says otherwise. The other hybrids are single points on HSE06's path, and the other functionals on r²SCAN's. Each member has its own lowest route, so the partner atoms can differ, as well as what the series changes. A route has a start and an end. Each is this route's own local minimum, with the reactants or the products side by side, and their lowest form can lie well under it. Against 10 measured activation energies of H₂'s reaction with dangling bonds and of the H's loss, with zero-point terms, HSE06 was 0.35 eV off on average (16% of their size). That missed our marks, but beat predicting no change between like cases. The others' mean misses were: HISS 0.36 eV (17%), r²SCAN 0.39 eV (18%). At the Si and Ge of a channel, its barriers counted from H₂ in the gas were on average 0.33 eV too low (21%), and its energies to free an H atom 0.48 eV too high (18%). Some of the measured barriers count from H₂ dissolved in the oxide, which could move that first error by 0.1 eV (6%) either way. Those are all in Si, SiGe, SiC or SiO₂, and no other material's, passivant's or step's energy was checked."}, {"for": ["H₂O"], "about": "Plane-wave PAW DFT, with waves that fade out about a cutoff of 510 eV and end at 561, the one k-point (¼, ¼, ¼) and 0.01 eV of Gaussian smearing. A learned potential proposed each route, and r²SCAN and HSE06 each relaxed its ends and its elastic band, unless a member's note says otherwise. The other hybrids are single points on HSE06's path, and the other functionals on r²SCAN's. Each member has its own lowest route, so the partner atoms can differ, as well as what the series changes. A route has a start and an end. Each is this route's own local minimum, with the reactants or the products side by side, and their lowest form can lie well under it. A site alone was relaxed once from the clean stack's structure, with no search for lower forms. Against 10 measured activation energies of H₂'s reaction with dangling bonds and of the H's loss, with zero-point terms, HSE06 was 0.35 eV off on average (16% of their size). That missed our marks, but beat predicting no change between like cases. The others' mean misses were: HISS 0.36 eV (17%), r²SCAN 0.39 eV (18%). At the Si and Ge of a channel, its barriers counted from H₂ in the gas were on average 0.33 eV too low (21%), and its energies to free an H atom 0.48 eV too high (18%). Some of the measured barriers count from H₂ dissolved in the oxide, which could move that first error by 0.1 eV (6%) either way. Those are all in Si, SiGe, SiC or SiO₂, and no other material's, passivant's or step's energy was checked."}], "members": [{"member": "H that leaves", "note": "The step is Si–H–Si → Si–Si + H on a nearby anion, in a cell of charge +1.", "HSE06": 1.57, "HISS": 1.7, "r²SCAN": 1.47}, {"member": "H₂O", "note": "The step is Si–Si + H₂O → Si–OH + H–Si. In r²SCAN another route's start, with the reactants placed otherwise, lies 0.15 eV under this one's, so the barrier from there is that much higher.", "HSE06": 2.24, "HISS": 2.48, "r²SCAN": 2.3, "r²SCAN+rVV10": 2.26, "RPBE": 2.1}], "agreement": {"margin": 0.05, "all methods": {"on_each_member's_sign": {"agree": 2, "disagree": 0}, "on_each_pair's_order": {"agree": 1, "disagree": 0}}, "HISS against HSE06": {"on_each_member's_sign": {"agree": 2, "disagree": 0}, "on_each_pair's_order": {"agree": 1, "disagree": 0}, "mean_difference": 0.185, "mean_absolute_difference_as_percent_of_the_mean_size": 9.7, "mean_absolute_difference_in_changes_between_members_as_percent_of_their_mean_size": 16.4}, "r²SCAN against HSE06": {"on_each_member's_sign": {"agree": 2, "disagree": 0}, "on_each_pair's_order": {"agree": 1, "disagree": 0}, "mean_difference": -0.02, "mean_absolute_difference_as_percent_of_the_mean_size": 4.2, "mean_absolute_difference_in_changes_between_members_as_percent_of_their_mean_size": 23.9}}}, {"quantity": "the reaction energy, in eV", "methods_and_checks": [{"for": ["H that leaves"], "about": "Plane-wave PAW DFT, with waves that fade out about a cutoff of 510 eV and end at 561, the one k-point (¼, ¼, ¼) and 0.01 eV of Gaussian smearing. A learned potential proposed each route, and r²SCAN and HSE06 each relaxed its ends and its elastic band, unless a member's note says otherwise. The other hybrids are single points on HSE06's path, and the other functionals on r²SCAN's. Each member has its own lowest route, so the partner atoms can differ, as well as what the series changes. A route has a start and an end. Each is this route's own local minimum, with the reactants or the products side by side, and their lowest form can lie well under it. Against 10 measured activation energies of H₂'s reaction with dangling bonds and of the H's loss, with zero-point terms, HSE06 was 0.35 eV off on average (16% of their size). That missed our marks, but beat predicting no change between like cases. The others' mean misses were: HISS 0.36 eV (17%), r²SCAN 0.39 eV (18%). At the Si and Ge of a channel, its barriers counted from H₂ in the gas were on average 0.33 eV too low (21%), and its energies to free an H atom 0.48 eV too high (18%). Some of the measured barriers count from H₂ dissolved in the oxide, which could move that first error by 0.1 eV (6%) either way. Those are all in Si, SiGe, SiC or SiO₂, and no other material's, passivant's or step's energy was checked."}, {"for": ["H₂O"], "about": "Plane-wave PAW DFT, with waves that fade out about a cutoff of 510 eV and end at 561, the one k-point (¼, ¼, ¼) and 0.01 eV of Gaussian smearing. A learned potential proposed each route, and r²SCAN and HSE06 each relaxed its ends and its elastic band, unless a member's note says otherwise. The other hybrids are single points on HSE06's path, and the other functionals on r²SCAN's. Each member has its own lowest route, so the partner atoms can differ, as well as what the series changes. A route has a start and an end. Each is this route's own local minimum, with the reactants or the products side by side, and their lowest form can lie well under it. A site alone was relaxed once from the clean stack's structure, with no search for lower forms. Against 10 measured activation energies of H₂'s reaction with dangling bonds and of the H's loss, with zero-point terms, HSE06 was 0.35 eV off on average (16% of their size). That missed our marks, but beat predicting no change between like cases. The others' mean misses were: HISS 0.36 eV (17%), r²SCAN 0.39 eV (18%). At the Si and Ge of a channel, its barriers counted from H₂ in the gas were on average 0.33 eV too low (21%), and its energies to free an H atom 0.48 eV too high (18%). Some of the measured barriers count from H₂ dissolved in the oxide, which could move that first error by 0.1 eV (6%) either way. Those are all in Si, SiGe, SiC or SiO₂, and no other material's, passivant's or step's energy was checked."}], "members": [{"member": "H that leaves", "note": "The step is Si–H–Si → Si–Si + H on a nearby anion, in a cell of charge +1.", "HSE06": 0.43, "HISS": 0.49, "r²SCAN": 0.56}, {"member": "H₂O", "note": "The step is Si–Si + H₂O → Si–OH + H–Si. In r²SCAN another route's start, with the reactants placed otherwise, lies 0.15 eV under this one's, so the barrier from there is that much higher.", "HSE06": -1.0, "HISS": -1.17, "r²SCAN": -0.97, "r²SCAN+rVV10": -0.92, "RPBE": -0.81}], "agreement": {"margin": 0.05, "all methods": {"on_each_member's_sign": {"agree": 2, "disagree": 0}, "on_each_pair's_order": {"agree": 1, "disagree": 0}}, "HISS against HSE06": {"on_each_member's_sign": {"agree": 2, "disagree": 0}, "on_each_pair's_order": {"agree": 1, "disagree": 0}, "mean_difference": -0.055, "mean_absolute_difference_as_percent_of_the_mean_size": 16.1, "mean_absolute_difference_in_changes_between_members_as_percent_of_their_mean_size": 16.1}, "r²SCAN against HSE06": {"on_each_member's_sign": {"agree": 2, "disagree": 0}, "on_each_pair's_order": {"agree": 1, "disagree": 0}, "mean_difference": 0.08, "mean_absolute_difference_as_percent_of_the_mean_size": 11.2, "mean_absolute_difference_in_changes_between_members_as_percent_of_their_mean_size": 7.0}}}]}